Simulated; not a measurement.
{"series": "In in place of Zn at the dislocations of ZnSe", "what_changes": "the dislocation", "about": "These values are gathered from the members' own records, and the series may have further members that aren't given here. A pair of members is compared in the methods that have both. The methods disagree on it if two put it in opposite orders, each by more than any stated margin, and it's otherwise too close to tell if one is within that margin. Signs are counted likewise. A percentage is null where the mean size is within the margin. Agreement between methods doesn't show that they're right.", "quantities": [{"quantity": "the binding energy at the best place found, with the Fermi level at mid-gap unless a note says otherwise, in eV (positive for attraction)", "methods_and_checks": ["Plane-wave PAW DFT, on periodic arrays of dislocations 1 to 4 nm apart. r²SCAN relaxed the structures, and the other methods are single points. This kind of calculation missed its small check against measurements. In Si, r²SCAN binds neutral O 44% and neutral B 90% more strongly than measured, and neutral Au 53% more weakly, though measurements average over sites. A weaker check of sites, mostly against images of nitride alloys, passed with 9 of 10: in eight cases in GaN, AlN and diamond (four from one experiment) r²SCAN puts the solute on the observed side of the core, as its size alone would, and in GaN it picks the dislocation that gathers more Al, but not the one that gathers more Mg. Binding energies in other hosts, and the charge levels, are unchecked."], "members": [{"member": "30° Shockley partial (Se core)", "note": "Its charge is +1 at the core and +1 in the perfect crystal. Its record lists doubts.", "dielectric-dependent r²SCAN hybrid": 0.9}, {"member": "30° Shockley partial (Zn core)", "note": "Its charge is −1 at the core and +1 in the perfect crystal. Its record lists doubts.", "r²SCAN": 0.01}, {"member": "perfect screw dislocation (glide set)", "note": "Its charge is +1 at the core and +1 in the perfect crystal.", "r²SCAN": 0.34, "HSE06": 0.33, "dielectric-dependent r²SCAN hybrid": 0.34}]}]}